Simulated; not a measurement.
{"formula": "Cs6US6", "space_group": "R-3", "property": "relaxed structure and formation energy", "method": {"name": "r²SCAN+rVV10", "program": "dft", "known_error": "On compounds of Pa to Cm in our tests, with or without rVV10, it missed over 50 measured formation enthalpies by 0.07 to 0.08 eV per atom and 147 volumes by 2.2% on average. Its competing phases and elements may have used any of our builds. Put on one zero, their energies agreed within 0.13 meV per atom in nine of ten, but about one magnetic run in fifty ended in another state."}, "notes": ["A learned potential took the relaxation's first steps, and DFT finished it. No distortion of lower symmetry was looked for, except any that an order of spins or orbitals brings, so the crystal may be unstable against one.", "The values with spin–orbit coupling rest on a further run, with no atom moved. All the others leave it out. With Pa to Cm we haven't tested the coupling's effect on the formation energy against measurement, and it can differ much between functionals and between programs.", "The hull is built from a list of measured and predicted phases of these elements, in the same method. Most of those were relaxed by a learned potential and then loosely by DFT, which in a few left the potential's cell as it was.", "In our tests the cohesive energies of Th to Cm missed by up to 1 eV per atom.", "The formation energy is relative to bcc Cs, α-U and orthorhombic S₈.", "Our list of phases has no other structure of this formula, so none was compared.", "Uranium has no stable isotope, so this crystal is radioactive.", "The gap in r²SCAN+rVV10 is typically 20 to 30% too narrow, by our tests.", "With spin–orbit coupling a gap in r²SCAN+rVV10 is usually too narrow, so it needn't be nearer the real one than the gap without."], "caution": "Some of these results are doubtful; see the notes after them.", "structure": {"cell": {"a": 13.526, "c": 8.401}, "sites": [["Cs", "18f", 0.0562, 0.2684, 0.6203], ["U", "3a", 0, 0, 0], ["S", "18f", 0.0296, 0.1709, 0.1749]], "relaxed_in": "r²SCAN+rVV10", "before_relaxation": {"source": "a guess, made by putting other elements into another crystal's structure, and relaxing or resizing it with learned potentials", "space_group": "R-3", "cell": {"a": 12.631, "c": 11.044}, "sites": [["Cs", "18f", 0.0453, 0.249, 0.6618], ["U", "3a", 0, 0, 0], ["S", "18f", 0.0335, 0.1814, 0.137]]}}, "values": {"formation_energy_eV_per_atom": -1.485, "energy_above_hull_meV_per_atom": 0, "cohesive_energy_eV_per_atom": 3.73, "band_gap_eV": 1.24, "gap_is_direct": true, "least_direct_gap_eV": 1.24, "density_g_per_cm3": 4.6, "volume_Å3_per_atom": 34.13, "magnetic_order": "none", "formation_energy_with_spin_orbit_eV_per_atom": -1.499, "band_gap_with_spin_orbit_eV": 1.07, "least_direct_gap_with_spin_orbit_eV": 1.07, "dimensions_of_bonding": 3, "is_polar": false, "nearest_neighbours_Å": {"U–S": 2.6, "Cs–S": 3.32}, "neighbours": {"Cs": "6 S at 3.32 to 3.92 Å and 4 Cs (2 at 3.73 and 2 at 3.88 Å)", "U": "6 S at 2.60 Å [US₆ octahedron]", "S": "1 U at 2.60 Å and 6 Cs at 3.32 to 3.92 Å"}, "lowest_mixture_of_other_formulas": [{"formula": "Cs4US5", "space_group": "P-1", "share_of_atoms": 0.769, "formation_energy_eV_per_atom": -1.517, "structure_is_by_analogy": true}, {"formula": "Cs2S", "space_group": "Pnma", "share_of_atoms": 0.231, "formation_energy_eV_per_atom": -1.279, "structure_is_from": "the Materials Project"}], "energy_above_that_mixture_meV_per_atom": -23}, "notes_on_the_results": {"notes": ["The crystal's relaxation moved far from the starting structure.", "No moments survive from a start with parallel spins.", "The band gap is direct, at the zone-boundary point k = (0.5, 0, 0.5). The conduction bands are as low at the zone-boundary point k = (0, 1, 0.5), to within 0.01 eV. Here k is in the reciprocal axes of the conventional cell."]}, "run_times": {"relaxation_and_ground_state": ["The learned potential PET-OMat, first guess at the structure, which DFT may not use (13 atoms): 10 s on 4 vCPUs (AMD EPYC).", "r²SCAN+rVV10 single point, 2 runs (13 atoms, 3×3×3 k-mesh): 13 s and 22 s (spin-polarised) on 4 vCPUs (Intel Xeon).", "r²SCAN+rVV10 single point (13 atoms, 5×5×5 k-mesh): 5 s on 16 vCPUs (AMD EPYC).", "r²SCAN+rVV10 relaxation, 2 runs (13 atoms, 3×3×3 k-mesh): 23 s (2 steps) and 68 s (14 steps) on 16 vCPUs.", "r²SCAN+rVV10 single point with band energies, 2 runs (13 atoms, 3×3×3 k-mesh): 11 s (bands at 47 k-points) and 19 s (bands at 54 k-points) on 16 vCPUs (Intel Xeon).", "r²SCAN+rVV10+SOC single point with band energies, 2 runs (13 atoms, 3×3×3 k-mesh): 8 s (bands at 9 k-points) and 9 s (with a search for the band edges over many further k-points) on 16 vCPUs (AMD EPYC).", "Together these used 41 vCPU-minutes."]}}